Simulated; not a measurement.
{"material": "PdSn₃ on 3C-SiC(110)", "family": "contacts to silicon carbide", "design": {"semiconductor": "3C-SiC", "face": "(110)", "contact": "PdSn3"}, "name": "PdSn₃ on 3C-SiC(110)", "semiconductor": "3C-SiC", "semiconductor_face": "(110)", "contact": "PdSn3", "contact_structure": "relaxed from COD 1536193", "contact_space_group": "Cmce", "spin": "none, so any magnetic order is left out", "terminating_element": null, "segregated_element": null, "method": "Periodic cells of alternating semiconductor and contact, each with two interfaces and its own orientation of the contact, which takes the strain. The learned potential PET-MAD chose each cell's endings and arrangement. Our DFT code then relaxed all but the semiconductor's middle in r²SCAN (PAW, 480 eV). A barrier joins r²SCAN's Fermi level to the bulk's HSE06 band edges through the electrostatic potential in that middle, with spin–orbit coupling in the valence edge. It and the interface energy are means of the cell's two interfaces. The interface energy is against the bulk semiconductor and the strained contact, whose strain energy is the learned potential's, at the chemical potentials given, which are in the middle of any range that is left free, and against the pure element for any added atoms. That with no reservoir has each cell at the potentials that favour it least, of those that the two crystals allow. A relaxation has settled once its forces are under 0.12 eV/Å and the next step promises under 0.03 eV, or once they are under 0.35 eV/Å and two steps have gained under 0.03 eV.", "check_against_measurements": {"summary": "This method failed its comparison with measurements on such contacts. Against 8 published barriers of cleanly laid or reacted contacts on bare 6H-SiC, it was 0.39 eV off (root mean square), and 0.18 eV too high on average. Seven more, on oxygen-covered 3C-SiC, were 0.71 eV too low. Over all 15, the difference between two contacts was 0.51 eV off, which is worse than the 0.41 eV of predicting none, and had the right sign in only 12 of 23 pairs that differ by 0.2 eV or more. Most compounds, and interface energies, are unchecked. The calculated gaps are 0.11 to 0.14 eV under the measured ones in Hara's thesis (Kyoto University). So these values are this method's, and aren't known to be a real contact's.", "properties": {}}, "notes": ["every interface is clean and at 0 K; the search lets the outer 3 to 4 Å of each crystal mix, which for a reactive metal can take up most or all of the contact, as that may be only 11 Å thick", "the search is short and can miss the lowest arrangement, and the barriers have no image lowering or band bending", "the k-mesh is shifted to leave out the zone's centre, so states at a band's very edge aren't sampled; a negative barrier means that the Fermi level lies in the band, and its size is rough", "VASP supplied the band edges' small steps from the k-mesh to the true extrema, and the spin–orbit shift"], "electron_barrier_eV": 0.7, "hole_barrier_eV": 1.52, "hse06_band_gap_eV": 2.22, "interface_energy_J_per_m2": 2.0, "interface_energy_with_no_reservoir_J_per_m2": 2.3, "values_are": "means over the cells", "cells_without_a_result": 0, "barrier_standard_error_eV": 0.19, "barrier_standard_error_is": "from the 0.27 eV by which such a contact's cells usually scatter", "chemical_potentials_against_the_elements_eV": {"Si": -0.36, "C": -0.36, "Pd": -0.6, "Sn": -0.2}, "cells": [{"contact_face": "(001)", "contact_strains_percent": [0.4, -5.0], "area_angstrom2": 53.6, "formula": "C52Pd11Si52Sn24", "electron_barrier_eV": 0.71, "hole_barrier_eV": 1.51, "interface_energy_J_per_m2": 2.11, "k_mesh": [6, 4, 1], "largest_force_eV_per_angstrom": 0.073, "relaxation_settled": true, "thickest_mixed_layer_angstrom": 0.0, "contact_atoms": 35, "contact_atoms_over_3.6_angstrom_from_the_semiconductors": 23, "structure_from_the_learned_potential": {"lattice_angstrom": [[-6.157, 0.0, 0.0], [-3.079, -8.707, 0.0], [0.828, -1.666, 35.045]], "species": ["Sn", "Sn", "Sn", "Sn", "Pd", "Pd", "Sn", "Sn", "Sn", "Pd", "C", "Si", "Si", "Si", "Si", "C", "C", "C", "Si", "C", "C", "Si", "C", "C", "Si", "Si", "Si", "C", "Si", "C", "Si", "C", "Si", "C", "Si", "C", "Si", "C", "Si", "C", "Si", "C", "Si", "C", "Si", "C", "Si", "C", "Si", "C", "Si", "C", "Si", "C", "Si", "C", "Si", "C", "Si", "C", "Si", "C", "Si", "C", "Si", "C", "Si", "C", "Si", "C", "Si", "C", "Si", "C", "Si", "C", "Si", "C", "Si", "C", "Si", "C", "Si", "C", "Si", "C", "Si", "C", "Si", "C", "Si", "Si", "Si", "C", "C", "C", "Si", "C", "C", "C", "Si", "Si", "C", "Si", "Si", "C", "Si", "Si", "C", "Si", "C", "C", "C", "Si", "Pd", "Sn", "Sn", "Sn", "Pd", "Sn", "Sn", "Pd", "Pd", "Sn", "Sn", "Sn", "Sn", "Sn", "Sn", "Pd", "Pd", "Sn", "Sn", "Sn", "Sn", "Sn", "Sn", "Pd", "Pd"], "cartesian_positions_angstrom": [[-5.772, -3.218, -13.109], [-3.243, -0.828, -12.685], [-2.817, -6.591, -12.653], [-6.038, -6.533, -12.119], [-1.543, -2.312, -10.971], [-4.527, -2.287, -10.834], [-3.061, -4.525, -10.554], [-0.035, -0.003, -10.384], [-6.14, -4.288, -10.229], [-6.084, -8.27, -10.0], [-3.08, -5.601, -8.564], [-7.636, -6.638, -8.484], [-4.685, -6.636, -8.479], [-1.55, -2.034, -8.464], [-4.604, -2.03, -8.409], [-6.158, -5.486, -8.41], [-3.073, -1.023, -8.387], [-6.157, -1.037, -8.371], [-3.078, -4.398, -7.026], [-1.55, -3.281, -7.01], [-4.607, -3.284, -6.988], [-6.159, -4.348, -6.942], [-7.692, -7.62, -6.887], [-4.621, -7.617, -6.883], [-6.155, -8.697, -6.87], [-3.08, -8.68, -6.876], [-7.696, -6.51, -5.38], [-6.157, -1.108, -5.38], [-4.617, -6.508, -5.379], [-3.078, -1.106, -5.368], [-4.612, -2.194, -5.397], [-6.158, -5.422, -5.389], [-1.545, -2.194, -5.406], [-3.077, -5.424, -5.417], [-6.157, -4.354, -3.848], [-7.696, -7.619, -3.848], [-3.079, -4.354, -3.848], [-4.618, -7.619, -3.848], [-3.079, 0.0, -3.848], [-4.618, -3.265, -3.848], [0.0, 0.0, -3.848], [-1.539, -3.265, -3.848], [-4.618, -2.177, -2.309], [-6.157, -5.442, -2.309], [-1.539, -2.177, -2.309], [-3.079, -5.442, -2.309], [-4.618, -6.531, -2.309], [-3.079, -1.088, -2.309], [-7.696, -6.531, -2.309], [-6.157, -1.088, -2.309], [-3.079, 0.0, -0.77], [-4.618, -3.265, -0.77], [0.0, 0.0, -0.77], [-1.539, -3.265, -0.77], [-3.079, -4.354, -0.77], [-4.618, -7.619, -0.77], [-6.157, -4.354, -0.77], [-7.696, -7.619, -0.77], [-4.618, -6.531, 0.77], [-3.079, -1.088, 0.77], [-7.696, -6.531, 0.77], [-6.157, -1.088, 0.77], [-1.539, -2.177, 0.77], [-3.079, -5.442, 0.77], [-4.618, -2.177, 0.77], [-6.157, -5.442, 0.77], [-3.079, -4.354, 2.309], [-4.618, -7.619, 2.309], [-6.157, -4.354, 2.309], [-7.696, -7.619, 2.309], [0.0, 0.0, 2.309], [-1.539, -3.265, 2.309], [-3.079, 0.0, 2.309], [-4.618, -3.265, 2.309], [-1.539, -2.177, 3.848], [-3.079, -5.442, 3.848], [-4.618, -2.177, 3.848], [-6.157, -5.442, 3.848], [-7.696, -6.531, 3.848], [-6.157, -1.088, 3.848], [-4.618, -6.531, 3.848], [-3.079, -1.088, 3.848], [-0.002, 0.002, 5.388], [-1.54, -3.267, 5.387], [-3.078, -0.0, 5.398], [-4.618, -3.264, 5.385], [-6.154, -4.356, 5.39], [-7.696, -7.624, 5.384], [-3.079, -4.357, 5.387], [-4.618, -7.619, 5.401], [-1.542, -2.167, 6.919], [-4.627, -2.166, 6.92], [-7.692, -6.54, 6.922], [-3.071, -5.451, 6.92], [-6.151, -5.459, 6.927], [-6.166, -1.078, 6.929], [-4.61, -6.542, 6.958], [-3.082, -1.079, 6.953], [-4.628, -3.279, 8.431], [-1.529, -3.27, 8.442], [-3.086, -4.344, 8.449], [-6.174, -4.368, 8.455], [-7.701, -7.637, 8.474], [-9.228, -8.718, 8.491], [-6.14, -8.712, 8.531], [-4.62, -7.619, 8.553], [-7.826, -6.479, 9.946], [-1.431, -2.177, 9.965], [-3.155, -5.382, 9.968], [-4.517, -2.221, 9.976], [-6.283, -5.475, 9.998], [-6.047, -1.124, 10.002], [-2.979, -1.158, 10.035], [-4.675, -6.417, 10.061], [-3.944, -3.996, 11.53], [-6.745, -4.035, 11.678], [-8.751, -8.394, 11.711], [-2.795, -0.284, 12.118], [-4.541, -6.816, 12.437], [-4.763, -2.271, 13.328], [-2.546, -5.374, 13.554], [-0.666, -0.643, 14.101], [-6.835, -3.633, 14.49], [-2.726, -2.112, 15.341], [-7.987, -7.883, 15.434], [-4.85, -5.122, 15.506], [-4.914, -7.946, 16.277], [-7.951, -5.117, 16.619], [-5.844, -2.131, 16.562], [-3.792, -0.686, 17.634], [-3.736, -3.57, 17.682], [-1.686, -2.084, 18.682], [-8.934, -7.872, 18.694], [-5.688, -5.084, 18.742], [-5.916, -7.83, 19.781], [-2.701, -5.158, 19.921], [-4.632, -2.077, 20.175], [-0.782, -0.601, 20.778], [-6.842, -3.57, 20.686]]}, "structure_relaxed_in_r2scan": {"lattice_angstrom": [[-6.157, 0.0, 0.0], [-3.079, -8.707, 0.0], [0.81, -1.565, 35.02]], "species": ["Sn", "Sn", "Sn", "Sn", "Pd", "Pd", "Sn", "Sn", "Sn", "Pd", "C", "Si", "Si", "Si", "Si", "C", "C", "C", "Si", "C", "C", "Si", "C", "C", "Si", "Si", "Si", "C", "Si", "C", "Si", "C", "Si", "C", "Si", "C", "Si", "C", "Si", "C", "Si", "C", "Si", "C", "Si", "C", "Si", "C", "Si", "C", "Si", "C", "Si", "C", "Si", "C", "Si", "C", "Si", "C", "Si", "C", "Si", "C", "Si", "C", "Si", "C", "Si", "C", "Si", "C", "Si", "C", "Si", "C", "Si", "C", "Si", "C", "Si", "C", "Si", "C", "Si", "C", "Si", "C", "Si", "C", "Si", "Si", "Si", "C", "C", "C", "Si", "C", "C", "C", "Si", "Si", "C", "Si", "Si", "C", "Si", "Si", "C", "Si", "C", "C", "C", "Si", "Pd", "Sn", "Sn", "Sn", "Pd", "Sn", "Sn", "Pd", "Pd", "Sn", "Sn", "Sn", "Sn", "Sn", "Sn", "Pd", "Pd", "Sn", "Sn", "Sn", "Sn", "Sn", "Sn", "Pd", "Pd"], "cartesian_positions_angstrom": [[-5.738, -3.279, -13.11], [-3.251, -0.857, -12.707], [-2.718, -6.689, -12.598], [-5.864, -6.506, -12.06], [-1.594, -2.315, -10.957], [-4.524, -2.304, -10.836], [-3.07, -4.574, -10.589], [-0.081, -0.033, -10.344], [-6.177, -4.256, -10.204], [-6.067, -8.256, -9.989], [-3.085, -5.584, -8.57], [-7.644, -6.632, -8.497], [-4.685, -6.634, -8.504], [-1.55, -2.052, -8.468], [-4.617, -2.048, -8.427], [-6.165, -5.472, -8.419], [-3.08, -1.048, -8.378], [-6.162, -1.048, -8.348], [-3.081, -4.399, -7.023], [-1.554, -3.281, -6.997], [-4.61, -3.283, -6.981], [-6.162, -4.348, -6.94], [-7.694, -7.617, -6.892], [-4.625, -7.611, -6.89], [-6.157, -8.689, -6.883], [-3.084, -8.675, -6.868], [-7.698, -6.51, -5.384], [-6.159, -1.105, -5.374], [-4.619, -6.509, -5.384], [-3.08, -1.099, -5.369], [-4.611, -2.19, -5.399], [-6.159, -5.422, -5.386], [-1.55, -2.19, -5.406], [-3.079, -5.426, -5.413], [-6.157, -4.354, -3.848], [-7.696, -7.619, -3.848], [-3.079, -4.354, -3.848], [-4.618, -7.619, -3.848], [-3.079, 0.0, -3.848], [-4.618, -3.265, -3.848], [0.0, 0.0, -3.848], [-1.539, -3.265, -3.848], [-4.618, -2.177, -2.309], [-6.157, -5.442, -2.309], [-1.539, -2.177, -2.309], [-3.079, -5.442, -2.309], [-4.618, -6.531, -2.309], [-3.079, -1.088, -2.309], [-7.696, -6.531, -2.309], [-6.157, -1.088, -2.309], [-3.079, 0.0, -0.77], [-4.618, -3.265, -0.77], [0.0, 0.0, -0.77], [-1.539, -3.265, -0.77], [-3.079, -4.354, -0.77], [-4.618, -7.619, -0.77], [-6.157, -4.354, -0.77], [-7.696, -7.619, -0.77], [-4.618, -6.531, 0.77], [-3.079, -1.088, 0.77], [-7.696, -6.531, 0.77], [-6.157, -1.088, 0.77], [-1.539, -2.177, 0.77], [-3.079, -5.442, 0.77], [-4.618, -2.177, 0.77], [-6.157, -5.442, 0.77], [-3.079, -4.354, 2.309], [-4.618, -7.619, 2.309], [-6.157, -4.354, 2.309], [-7.696, -7.619, 2.309], [0.0, 0.0, 2.309], [-1.539, -3.265, 2.309], [-3.079, 0.0, 2.309], [-4.618, -3.265, 2.309], [-1.539, -2.177, 3.848], [-3.079, -5.442, 3.848], [-4.618, -2.177, 3.848], [-6.157, -5.442, 3.848], [-7.696, -6.531, 3.848], [-6.157, -1.088, 3.848], [-4.618, -6.531, 3.848], [-3.079, -1.088, 3.848], [-0.002, 0.002, 5.388], [-1.539, -3.266, 5.385], [-3.077, -0.001, 5.399], [-4.616, -3.262, 5.384], [-6.153, -4.356, 5.389], [-7.695, -7.622, 5.385], [-3.078, -4.357, 5.385], [-4.617, -7.618, 5.401], [-1.541, -2.168, 6.919], [-4.626, -2.167, 6.921], [-7.689, -6.537, 6.922], [-3.068, -5.448, 6.916], [-6.148, -5.457, 6.926], [-6.165, -1.077, 6.925], [-4.607, -6.539, 6.96], [-3.082, -1.079, 6.952], [-4.626, -3.28, 8.429], [-1.526, -3.266, 8.436], [-3.083, -4.34, 8.445], [-6.174, -4.366, 8.452], [-7.697, -7.633, 8.471], [-9.223, -8.715, 8.483], [-6.134, -8.712, 8.529], [-4.616, -7.614, 8.549], [-7.828, -6.463, 9.931], [-1.424, -2.174, 9.972], [-3.161, -5.377, 9.961], [-4.513, -2.233, 9.992], [-6.284, -5.468, 10.008], [-6.043, -1.117, 9.991], [-2.974, -1.154, 10.038], [-4.671, -6.427, 10.087], [-3.993, -4.016, 11.561], [-6.804, -4.026, 11.683], [-8.756, -8.435, 11.714], [-2.79, -0.284, 12.122], [-4.514, -6.848, 12.459], [-4.81, -2.258, 13.3], [-2.568, -5.377, 13.561], [-0.705, -0.699, 14.163], [-6.833, -3.681, 14.49], [-2.789, -2.168, 15.329], [-7.936, -7.904, 15.36], [-4.91, -5.147, 15.657], [-4.916, -7.991, 16.299], [-7.994, -5.187, 16.58], [-5.844, -2.087, 16.528], [-3.808, -0.673, 17.706], [-3.722, -3.556, 17.665], [-1.658, -2.054, 18.659], [-8.929, -7.834, 18.716], [-5.667, -5.078, 18.791], [-5.865, -7.818, 19.755], [-2.684, -5.135, 19.906], [-4.616, -2.028, 20.151], [-0.766, -0.607, 20.803], [-6.84, -3.536, 20.678]]}}, {"contact_face": "(110)", "contact_strains_percent": [-5.8, -5.9], "area_angstrom2": 53.6, "formula": "C60Pd11Si60Sn22", "electron_barrier_eV": 0.7, "hole_barrier_eV": 1.52, "interface_energy_J_per_m2": 1.89, "k_mesh": [4, 4, 1], "largest_force_eV_per_angstrom": 0.066, "relaxation_settled": true, "thickest_mixed_layer_angstrom": 0.0, "contact_atoms": 33, "contact_atoms_over_3.6_angstrom_from_the_semiconductors": 20, "structure_from_the_learned_potential": {"lattice_angstrom": [[6.157, 0.0, 0.0], [0.0, 8.707, 0.0], [0.009, 2.515, 37.042]], "species": ["Pd", "Sn", "Sn", "Pd", "Pd", "Sn", "Sn", "Sn", "Pd", "C", "Si", "C", "Si", "C", "Si", "Si", "C", "C", "Si", "C", "Si", "Si", "C", "C", "Si", "Si", "C", "Si", "C", "Si", "C", "Si", "C", "C", "C", "Si", "C", "C", "Si", "Si", "Si", "Si", "C", "Si", "C", "Si", "C", "Si", "C", "Si", "C", "Si", "C", "Si", "C", "Si", "C", "Si", "C", "Si", "C", "Si", "C", "Si", "C", "Si", "C", "Si", "C", "Si", "C", "Si", "C", "Si", "C", "Si", "C", "Si", "C", "Si", "C", "Si", "C", "Si", "C", "Si", "C", "Si", "C", "Si", "C", "Si", "C", "Si", "C", "Si", "C", "Si", "C", "Si", "C", "Si", "C", "Si", "C", "Si", "Si", "C", "C", "Si", "C", "Si", "C", "C", "C", "Si", "Si", "Si", "C", "C", "Si", "Si", "C", "Si", "C", "C", "Si", "C", "Si", "Pd", "Sn", "Sn", "Sn", "Pd", "Pd", "Sn", "Pd", "Sn", "Sn", "Sn", "Pd", "Sn", "Sn", "Sn", "Sn", "Pd", "Sn", "Sn", "Pd", "Sn", "Sn", "Sn", "Sn"], "cartesian_positions_angstrom": [[2.101, 8.079, -15.667], [0.063, 3.676, -15.738], [4.227, 6.321, -15.034], [1.583, 1.974, -14.026], [4.872, 1.955, -13.913], [0.112, 8.386, -13.725], [3.217, 8.756, -13.317], [2.482, 4.492, -13.268], [5.296, 4.734, -13.148], [0.076, 7.536, -11.608], [1.466, 2.301, -11.566], [3.154, 7.517, -11.531], [4.714, 6.445, -11.53], [6.094, 3.356, -11.512], [1.602, 6.463, -11.526], [4.583, 2.323, -11.513], [3.012, 3.292, -11.436], [1.528, 1.074, -10.095], [0.006, -0.016, -10.096], [4.616, 1.075, -10.077], [3.084, -0.012, -10.05], [6.15, 4.369, -9.974], [1.542, 5.442, -9.963], [4.619, 5.444, -9.951], [3.073, 4.369, -9.948], [1.542, 2.162, -8.494], [6.153, 7.641, -8.5], [4.624, 2.161, -8.484], [3.073, 7.64, -8.477], [1.534, 6.553, -8.456], [0.006, 3.248, -8.463], [4.615, 6.553, -8.452], [3.084, 3.246, -8.449], [1.538, 1.088, -6.942], [4.62, 1.087, -6.936], [0.0, 0.004, -6.942], [1.54, 5.445, -6.926], [4.618, 5.444, -6.925], [3.078, 0.007, -6.932], [0.002, 4.35, -6.927], [3.079, 4.349, -6.919], [4.619, 6.532, -5.387], [3.078, 3.262, -5.383], [4.619, 2.177, -5.39], [3.08, 7.622, -5.392], [1.54, 6.534, -5.387], [6.158, 3.264, -5.388], [1.538, 2.175, -5.393], [6.157, 7.622, -5.395], [0.0, 0.0, -3.848], [4.618, 5.442, -3.848], [0.0, 4.354, -3.848], [4.618, 1.088, -3.848], [3.079, 0.0, -3.848], [1.539, 5.442, -3.848], [3.079, 4.354, -3.848], [1.539, 1.088, -3.848], [1.539, 2.177, -2.309], [0.0, 7.619, -2.309], [1.539, 6.531, -2.309], [0.0, 3.265, -2.309], [4.618, 2.177, -2.309], [3.079, 7.619, -2.309], [4.618, 6.531, -2.309], [3.079, 3.265, -2.309], [3.079, 4.354, -0.77], [1.539, 1.088, -0.77], [3.079, 0.0, -0.77], [1.539, 5.442, -0.77], [6.157, 4.354, -0.77], [4.618, 1.088, -0.77], [6.157, 0.0, -0.77], [4.618, 5.442, -0.77], [4.618, 6.531, 0.77], [3.079, 3.265, 0.77], [4.618, 2.177, 0.77], [3.079, 7.619, 0.77], [1.539, 6.531, 0.77], [0.0, 3.265, 0.77], [1.539, 2.177, 0.77], [0.0, 7.619, 0.77], [0.0, 0.0, 2.309], [4.618, 5.442, 2.309], [0.0, 4.354, 2.309], [4.618, 1.088, 2.309], [3.079, 0.0, 2.309], [1.539, 5.442, 2.309], [3.079, 4.354, 2.309], [1.539, 1.088, 2.309], [1.539, 2.177, 3.848], [0.0, 7.619, 3.848], [1.539, 6.531, 3.848], [0.0, 3.265, 3.848], [4.618, 2.177, 3.848], [3.079, 7.619, 3.848], [4.618, 6.531, 3.848], [3.079, 3.265, 3.848], [3.079, 4.352, 5.391], [1.541, 1.085, 5.384], [3.08, -0.001, 5.389], [1.542, 5.445, 5.398], [0.002, 4.354, 5.387], [4.619, 1.09, 5.398], [0.001, -0.001, 5.393], [4.619, 5.439, 5.383], [4.62, 6.529, 6.922], [1.539, 2.174, 6.922], [3.086, 7.622, 6.928], [3.075, 3.263, 6.93], [4.621, 2.182, 6.943], [6.161, 3.266, 6.924], [1.545, 6.537, 6.946], [-0.0, 7.615, 6.933], [4.62, 5.427, 8.446], [1.543, 1.059, 8.458], [3.091, -0.001, 8.474], [3.072, 4.352, 8.482], [0.012, 4.368, 8.458], [1.54, 5.452, 8.507], [4.627, 1.081, 8.51], [6.149, -0.024, 8.49], [1.552, 2.204, 9.942], [3.082, 7.607, 9.967], [4.609, 2.27, 9.989], [0.032, 3.244, 9.933], [3.071, 3.264, 9.994], [4.559, 6.477, 10.005], [6.113, 7.57, 10.025], [1.544, 6.561, 10.056], [3.596, 4.709, 11.583], [3.103, -0.126, 11.959], [-0.017, 4.236, 11.914], [6.417, 9.053, 11.728], [4.488, 2.006, 12.461], [1.536, 6.32, 12.543], [4.084, 6.224, 13.724], [0.342, 1.714, 14.372], [2.375, 3.454, 13.744], [4.097, 1.402, 15.554], [0.347, 7.678, 14.598], [2.051, 5.719, 15.464], [-0.213, 4.207, 15.622], [1.189, 1.223, 16.832], [3.94, 7.225, 16.822], [3.014, 4.065, 17.33], [5.265, 2.645, 17.867], [0.836, 6.993, 17.708], [3.417, 0.986, 19.001], [5.016, 5.435, 18.715], [0.975, 3.743, 19.551], [0.226, 9.328, 19.877], [2.966, 6.795, 19.955], [3.952, 3.837, 20.631]]}, "structure_relaxed_in_r2scan": {"lattice_angstrom": [[6.157, 0.0, 0.0], [0.0, 8.707, 0.0], [-0.017, 2.528, 37.123]], "species": ["Pd", "Sn", "Sn", "Pd", "Pd", "Sn", "Sn", "Sn", "Pd", "C", "Si", "C", "Si", "C", "Si", "Si", "C", "C", "Si", "C", "Si", "Si", "C", "C", "Si", "Si", "C", "Si", "C", "Si", "C", "Si", "C", "C", "C", "Si", "C", "C", "Si", "Si", "Si", "Si", "C", "Si", "C", "Si", "C", "Si", "C", "Si", "C", "Si", "C", "Si", "C", "Si", "C", "Si", "C", "Si", "C", "Si", "C", "Si", "C", "Si", "C", "Si", "C", "Si", "C", "Si", "C", "Si", "C", "Si", "C", "Si", "C", "Si", "C", "Si", "C", "Si", "C", "Si", "C", "Si", "C", "Si", "C", "Si", "C", "Si", "C", "Si", "C", "Si", "C", "Si", "C", "Si", "C", "Si", "C", "Si", "Si", "C", "C", "Si", "C", "Si", "C", "C", "C", "Si", "Si", "Si", "C", "C", "Si", "Si", "C", "Si", "C", "C", "Si", "C", "Si", "Pd", "Sn", "Sn", "Sn", "Pd", "Pd", "Sn", "Pd", "Sn", "Sn", "Sn", "Pd", "Sn", "Sn", "Sn", "Sn", "Pd", "Sn", "Sn", "Pd", "Sn", "Sn", "Sn", "Sn"], "cartesian_positions_angstrom": [[2.114, 8.229, -15.694], [0.116, 3.522, -15.778], [4.098, 6.368, -15.04], [1.602, 1.99, -14.016], [4.895, 1.984, -13.88], [0.11, 8.382, -13.733], [3.238, 8.769, -13.294], [2.454, 4.478, -13.231], [5.21, 4.739, -13.218], [0.071, 7.528, -11.617], [1.461, 2.274, -11.564], [3.155, 7.514, -11.532], [4.705, 6.428, -11.554], [6.082, 3.345, -11.523], [1.605, 6.471, -11.531], [4.558, 2.324, -11.511], [2.991, 3.295, -11.413], [1.525, 1.066, -10.081], [0.005, -0.024, -10.087], [4.615, 1.076, -10.072], [3.085, -0.018, -10.044], [6.144, 4.371, -9.985], [1.537, 5.442, -9.965], [4.615, 5.442, -9.954], [3.068, 4.371, -9.934], [1.538, 2.162, -8.493], [6.148, 7.634, -8.494], [4.624, 2.164, -8.484], [3.072, 7.635, -8.474], [1.531, 6.549, -8.459], [0.004, 3.252, -8.466], [4.612, 6.547, -8.456], [3.082, 3.247, -8.44], [1.537, 1.086, -6.941], [4.617, 1.086, -6.937], [-0.002, 0.001, -6.942], [1.538, 5.444, -6.928], [4.617, 5.442, -6.924], [3.076, 0.002, -6.931], [0.0, 4.349, -6.928], [3.078, 4.348, -6.915], [4.618, 6.53, -5.387], [3.077, 3.263, -5.381], [4.617, 2.175, -5.391], [3.078, 7.62, -5.39], [1.538, 6.531, -5.387], [6.156, 3.264, -5.387], [1.537, 2.174, -5.393], [6.156, 7.622, -5.395], [0.0, 0.0, -3.848], [4.618, 5.442, -3.848], [0.0, 4.354, -3.848], [4.618, 1.088, -3.848], [3.079, 0.0, -3.848], [1.539, 5.442, -3.848], [3.079, 4.354, -3.848], [1.539, 1.088, -3.848], [1.539, 2.177, -2.309], [0.0, 7.619, -2.309], [1.539, 6.531, -2.309], [0.0, 3.265, -2.309], [4.618, 2.177, -2.309], [3.079, 7.619, -2.309], [4.618, 6.531, -2.309], [3.079, 3.265, -2.309], [3.079, 4.354, -0.77], [1.539, 1.088, -0.77], [3.079, 0.0, -0.77], [1.539, 5.442, -0.77], [6.157, 4.354, -0.77], [4.618, 1.088, -0.77], [6.157, 0.0, -0.77], [4.618, 5.442, -0.77], [4.618, 6.531, 0.77], [3.079, 3.265, 0.77], [4.618, 2.177, 0.77], [3.079, 7.619, 0.77], [1.539, 6.531, 0.77], [0.0, 3.265, 0.77], [1.539, 2.177, 0.77], [0.0, 7.619, 0.77], [0.0, 0.0, 2.309], [4.618, 5.442, 2.309], [0.0, 4.354, 2.309], [4.618, 1.088, 2.309], [3.079, 0.0, 2.309], [1.539, 5.442, 2.309], [3.079, 4.354, 2.309], [1.539, 1.088, 2.309], [1.539, 2.177, 3.848], [0.0, 7.619, 3.848], [1.539, 6.531, 3.848], [0.0, 3.265, 3.848], [4.618, 2.177, 3.848], [3.079, 7.619, 3.848], [4.618, 6.531, 3.848], [3.079, 3.265, 3.848], [3.078, 4.352, 5.388], [1.54, 1.085, 5.384], [3.08, -0.002, 5.389], [1.541, 5.445, 5.401], [0.001, 4.354, 5.385], [4.619, 1.09, 5.401], [0.001, -0.002, 5.39], [4.618, 5.44, 5.382], [4.62, 6.527, 6.92], [1.538, 2.174, 6.919], [3.086, 7.62, 6.925], [3.074, 3.265, 6.925], [4.619, 2.185, 6.946], [6.162, 3.267, 6.92], [1.545, 6.538, 6.95], [-0.0, 7.615, 6.927], [4.622, 5.426, 8.442], [1.539, 1.058, 8.453], [3.09, 0.002, 8.465], [3.076, 4.354, 8.477], [0.015, 4.37, 8.448], [1.545, 5.455, 8.515], [4.627, 1.086, 8.514], [6.142, -0.026, 8.48], [1.565, 2.21, 9.928], [3.084, 7.62, 9.965], [4.621, 2.268, 10.009], [0.046, 3.243, 9.93], [3.086, 3.254, 9.974], [4.559, 6.484, 10.004], [6.111, 7.574, 10.009], [1.542, 6.568, 10.076], [3.587, 4.737, 11.577], [3.103, -0.112, 11.953], [-0.033, 4.262, 11.876], [6.447, 9.02, 11.748], [4.538, 1.988, 12.496], [1.524, 6.32, 12.546], [4.141, 6.2, 13.73], [0.364, 1.738, 14.522], [2.373, 3.45, 13.71], [3.983, 1.354, 15.486], [0.378, 7.721, 14.588], [2.08, 5.716, 15.431], [-0.192, 4.27, 15.421], [1.225, 1.099, 17.004], [3.995, 7.229, 16.798], [3.035, 4.192, 17.412], [5.239, 2.699, 17.497], [0.756, 6.84, 17.66], [3.664, 1.287, 19.165], [4.997, 5.331, 18.956], [0.812, 3.501, 19.404], [0.358, 8.998, 20.324], [2.994, 7.129, 19.763], [3.375, 4.432, 20.959]]}}], "notes_on_the_results": {"notes": ["the search could add or remove atoms at the chemical potentials given, as if from a reservoir, and the interface energy includes what that gained; had the two crystals been their only source, with pure elements left over, the same cells would give 2.30 J/m², or less if those elements reacted in turn"]}, "run_times": ["structure search with the learned potential PET-MAD, 2 runs (139 to 153 atoms): 486 to 1,014 s each on 16 vCPUs (AMD EPYC).", "r²SCAN relaxation in our DFT code, 2 runs (139 to 153 atoms): 120 to 350 s each on 16 vCPUs (AMD EPYC, Intel Xeon).", "r²SCAN single point in our DFT code (139 atoms): 443 s on 16 vCPUs (AMD EPYC).", "r²SCAN single point in our DFT code (153 atoms): 198 s on 16 vCPUs (AMD EPYC)."]}